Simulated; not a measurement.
{"formula": "MnCoRh2", "space_group": "P4/mmm", "property": "magnetocrystalline anisotropy and orbital moments", "method": {"name": "r²SCAN with spin–orbit coupling, in the projected form, by second variation, summed by tetrahedra", "program": "dft", "known_error": "On 20 ferromagnetic metals in our tests, given their measured structures and orders, it had the measured easy direction for 16 and the anisotropy constant within a factor of two for 10, but another order can reverse its sign. r²SCAN has no unique form for spins that can tilt. On 60 random magnets with small cells, in the DFT code but with smearing, older PAW data and coarser k-meshes, the spin–orbit part in its multicollinear form, which we trust less, differed from the projected form's by a median of 21%, and had the other sign for 6. In the projected form, second variation came within 10% of self-consistent runs for 56 of the 58 of those that had both."}, "notes": ["These values belong to the calculated collinear order, which may well not be the real one, and another order would have others.", "The anisotropy field is 2K/M, the magnetic hardness is √(K/μ₀M²), and the bound on the energy product is for a coercivity as large as that field.", "The anisotropy is for 0 K, and includes the dipolar energy. We haven't tested the orbital moments against measurements.", "The remaining notes are on the crystal's structure and ground state.", "r²SCAN puts the magnetic metals Cr, Fe and Co too low in energy beside many of their compounds, so one that has been made can seem unstable, most of all where that element is among its competing phases.", "r²SCAN can give a metal moments that are too large, or that the real one lacks, and can choose the wrong order."], "caution": "The crystal's structure or ground state is in some doubt; see the notes after the results.", "values": {"anisotropy_constant_MJ_per_m3": 1.29, "anisotropy_energy_meV_per_magnetic_atom": 0.22, "easy_axis": "c", "direction_is_clear_of_the_k_point_error": true, "anisotropy_field_T": 1.9, "magnetic_hardness_parameter": 0.73, "bound_on_the_energy_product_kJ_per_m3": 608, "spin_magnetisation_T": 1.75, "orbital_moments_μB": {"spins along c": {"Mn": 0.019, "Co": 0.078, "Rh": 0.064}, "spins along a": {"Mn": 0.018, "Co": 0.085, "Rh": 0.058}}}, "structure": {"cell": {"a": 4.255, "c": 3}, "sites": [["Mn", "1a", 0, 0, 0], ["Co", "1c", 0.5, 0.5, 0], ["Rh", "2e", 0, 0.5, 0.5]], "relaxed_in": "r²SCAN", "starting_structure": "a calculated one from the Alexandria database"}, "ground_state": {"method": "r²SCAN", "program": "dft", "energy_above_hull_meV_per_atom": 20, "magnetic_order": "ferromagnetic"}, "notes_on_the_results": {"notes": ["Spin–orbit coupling is added to the collinear state by second variation. In r²SCAN the spin moments within atomic spheres are Mn 3.89, Co 2.40, Rh 0.97 μB. The magnetic atoms are taken to be those of Mn and Co.", "The easy axis is c. Spins at right angles to it, along a, cost 0.219 meV per magnetic atom more, so K = 1.29 MJ/m³, to within about 0.04 from the k-points and how they are summed.", "In meV per magnetic atom, the energy along a less that along c is made of +0.205 from spin–orbit coupling in second variation with smearing, +0.008 from removing the smearing and +0.006 from the dipolar fields between the atoms (without a sample's shape). Half the change in each element's spin–orbit energy is Mn +0.031, Co −0.030, Rh +0.209. That splits what two elements cause together equally between them, and would add up to the first part if second order were exact.", "Orbital moments are means over a site's atoms, projected on orthogonalised (Löwdin) atomic orbitals, in second variation, and positive where parallel to the atom's spin.", "The dipolar part is summed over the spin density of the run without spin–orbit coupling. It leaves out each atom's field on itself, taking an atom to be all the points that lie nearest to it. With touching spheres as the atoms, it would be +0.007 meV per magnetic atom, in place of +0.006.", "In its projected form, r²SCAN sees the spin density only along the direction that is being tested, so a tilt of the spins away from that direction has no exchange field.", "The finest k-mesh has 18,522 points. The directions' energies are summed on it by tetrahedra, which have no smearing but converge more slowly with the k-mesh. The density, the spin and orbital moments and the elements' shares have a Gaussian smearing of 0.1 eV. The PAW data and the cutoff, of 561 eV, are the defaults of the DFT code.", "The remaining notes are on the crystal's structure and ground state.", "The crystal's relaxation moved far from the starting structure.", "The ground state leaves out spin–orbit coupling, which is strong on Rh, and can change or remove the moments, and with them the order and any gap."]}, "run_times": {"this_property": ["r²SCAN single point (4 atoms, 686 k-points, spin-polarised): 12 s on 4 vCPUs (Intel Xeon).", "NumPy and SciPy, dipolar sum over the spin density: 1 s on 4 vCPUs (Intel Xeon).", "r²SCAN single point with force-theorem magnetic anisotropy, continued from the converged state, 2 runs (4 atoms, 686 k-points, spin-polarised): 64 s (5,488-point k-mesh for the non-self-consistent bands) and 1.8 min (18,522-point k-mesh for the non-self-consistent bands) on 4 vCPUs (Intel Xeon).", "Together these used 12 vCPU-minutes."]}}